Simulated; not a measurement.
{"formula": "U2OsAl3", "space_group": "P6_3/mmc", "property": "orbital make-up of the electronic states", "method": {"name": "r²SCAN, with Löwdin's projections of the states", "program": "our DFT code", "known_error": "In our tests on 61 crystals, our DFT code and VASP agreed within 0.05 eV on a centre and 1 point on a share nine times in ten, but another choice of orbitals often changes a share by 10 to 60% of itself, and typically moves a centre by 0.1 eV, or by 0.3 for an early metal's d and 0.7 for a metal's p."}, "notes": ["Our DFT code projects the states on free atoms' orbitals, made orthogonal by Löwdin's method, and our own script averages over energy, so counts and shares are approximate.", "A shell's centre is the mean energy of the middle 80% of its filled states, over all its element's atoms, and its marks are the means around their 10% and 90% points. Its count includes its share of the bonds, so a formally empty shell has one too.", "Energies are from the Fermi level, and states are counted down to −12 eV, or −17 for U 6d and Al 3p. A shell may have gaps between its marks, so its centre is a mean and needn't be a level. Weight in a distant band can pull a mark far out, and the centre too.", "In reality the 5f states of U are much changed by spin–orbit coupling and by correlation, which are left out, so their figures are only a rough guide.", "Densities of states are of both spins, and are converged to about 5%, except beside narrow peaks and in dips. Those at the Fermi level are averaged over about 0.1 eV, so beside a steep edge they take in its tail.", "The rest of the states lies in shells that aren't named, such as most elements' outer s, or in no orbital, as between the atoms. Most metals' empty p shells aren't projected on, so their neighbours' counts and shares take in part of that weight.", "The d shell of U is wide enough to take in part of the neighbours' states, so its weight in the filled states and at the Fermi level can be too high.", "These states are calculated without spin–orbit coupling, which would split Os 5d.", "The remaining notes are on the crystal's structure and ground state.", "A partly filled 5f shell has several states in r²SCAN, and a calculation can end in one that is up to 0.1 eV per atom above the lowest, with another gap and another ranking of the magnetic orders. In our tests, r²SCAN's volumes for metals with moments on uranium ran from 4% too small to 7% too large.", "DFT can miss strong correlation in the 5f bands of uranium, so the real states at the Fermi level may be quite different.", "r²SCAN can give a metal moments that are too large, or that the real one lacks, and can choose the wrong order."], "caution": "The crystal's structure or ground state is in some doubt; see the notes after the results.", "values": {"filled_shells": {"U 6d": {"electrons_per_atom": 2.9, "centre_eV": -2.7, "lower_mark_eV": -6.1, "upper_mark_eV": -0.6}, "U 5f": {"electrons_per_atom": 2.9, "centre_eV": -0.87, "lower_mark_eV": -2.3, "upper_mark_eV": -0.2}, "Os 5d": {"electrons_per_atom": 7.0, "centre_eV": -2.64, "lower_mark_eV": -4.5, "upper_mark_eV": -1.3}, "Al 3p": {"electrons_per_atom": 2.0, "centre_eV": -3.28, "lower_mark_eV": -7.0, "upper_mark_eV": -1.0}}, "states_at_the_fermi_level_per_eV_per_atom": 0.83, "mean_states_per_eV_per_atom_in_ranges_from_the_fermi_level": {"−1.5 to 0 eV": 1.01, "−0.3 to 0 eV": 0.88, "0 to 0.3 eV": 0.56, "0 to 1.5 eV": 1.52}, "shares_at_the_fermi_level_percent": {"U 5f": 67, "U 6d": 14, "Al 3p": 9, "Os 5d": 5, "the rest": 5}, "states_at_the_fermi_level_per_eV_per_atom_of_its_element": {"U 6d": 0.36, "U 5f": 1.67, "Os 5d": 0.27, "Al 3p": 0.14}}, "structure": {"cell": {"a": 5.438, "c": 8.829}, "sites": [["U", "4f", "1/3", "2/3", 0.0486], ["Os", "2a", 0, 0, 0], ["Al", "6h", 0.8377, 0.6754, 0.25]], "relaxed_in": "r²SCAN", "starting_structure": "a calculated one from the Materials Project"}, "ground_state": {"method": "r²SCAN", "program": "our DFT code", "energy_above_hull_meV_per_atom": 0, "magnetic_order": "ferromagnetic"}, "notes_on_the_results": {"notes": ["Within 1.5 eV of the Fermi level the density of states, per eV and atom and averaged over about 0.1 eV, is highest (2.62) at the upper end of that range. Within 1.5 eV of the Fermi level it is lowest (0.44) at +0.20 eV.", "The remaining notes are on the crystal's structure and ground state.", "The ground state's moments on uranium are the spins alone, without the orbital moments that spin–orbit coupling brings. The real moments on uranium, and their order, may be quite different, and in many such metals they vanish."]}, "run_times": {"this_property": ["Our DFT code, r²SCAN single point with density of states (12 atoms, 256 k-points, 1,568-point k-mesh for the density of states, spin-polarised): 32 s on 16 vCPUs (AMD EPYC)."]}}